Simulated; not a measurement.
{"formula": "La2CdIn5", "space_group": "I4/mmm", "property": "relaxed structure and formation energy", "method": {"name": "r²SCAN", "program": "dft", "known_error": "On alloys and other crystals with few anions or none in our tests, it missed measured formation enthalpies by 0.05 eV per atom and volumes by 1.5% on average. Its competing phases and elements may have used any of our builds. Put on one zero, their energies agreed within 0.13 meV per atom in nine of ten, but about one magnetic run in fifty ended in another state."}, "notes": ["A learned potential took the relaxation's first steps, and DFT finished it. No distortion of lower symmetry was looked for, except any that an order of spins or orbitals brings, so the crystal may be unstable against one.", "The hull is built from a list of measured and predicted phases of these elements, in the same method. Most of those were relaxed by a learned potential and then loosely by DFT, which in a few left the potential's cell as it was.", "The states at the Fermi level are averaged over about 0.1 eV.", "A label such as In1 counts that element's sites, in the structure's order.", "The formation energy is relative to double hcp La, hcp Cd and tetragonal In.", "Our list of phases has no other structure of this formula, so none was compared."], "values": {"formation_energy_eV_per_atom": -0.549, "energy_above_hull_meV_per_atom": 23, "cohesive_energy_eV_per_atom": 3.16, "band_gap_eV": 0.0, "states_at_fermi_level_per_eV_per_atom": 0.5, "unenhanced_sommerfeld_coefficient_mJ_per_K2_per_mol_of_atoms": 1.18, "density_g_per_cm3": 7.46, "volume_Å3_per_atom": 26.85, "magnetic_order": "none", "dimensions_of_bonding": 3, "is_polar": false, "nearest_neighbours_Å": {"Cd–In": 3.36, "In–In": 3.36, "La–In": 3.36}, "neighbours": {"La": "10 In (8 at 3.36 and 2 at 3.37 Å) and 2 Cd at 3.37 Å [cuboctahedron]", "Cd": "8 In at 3.36 Å and 4 La at 3.37 Å [cuboctahedron]", "In1": "8 In at 3.36 Å and 4 La at 3.37 Å [cuboctahedron]", "In2": "2 Cd at 3.36 Å, 4 La at 3.36 Å and 6 In (2 at 3.36 and 4 at 3.37 Å) [cuboctahedron]"}, "lowest_mixture_of_other_formulas": [{"formula": "LaIn3", "space_group": "P6_3/mmc", "share_of_atoms": 0.763, "formation_energy_eV_per_atom": -0.598, "structure_is_by_analogy": true}, {"formula": "LaCdIn", "space_group": "P6_3mc", "share_of_atoms": 0.158, "formation_energy_eV_per_atom": -0.626, "structure_is_by_analogy": true}, {"formula": "LaCd11", "space_group": "Pm-3m", "share_of_atoms": 0.079, "formation_energy_eV_per_atom": -0.21, "structure_is_from": "the Materials Project"}], "energy_above_that_mixture_meV_per_atom": 23}, "structure": {"cell": {"a": 6.741, "c": 9.454}, "sites": [["La", "4c", 0, 0.5, 0], ["Cd", "2a", 0, 0, 0], ["In", "2b", 0, 0, 0.5], ["In", "8f", 0.25, 0.25, 0.25]], "relaxed_in": "r²SCAN", "before_relaxation": {"source": "a calculated one from the Alexandria database", "space_group": "I4/mmm", "cell": {"a": 6.773, "c": 9.466}, "sites": [["La", "4c", 0, 0.5, 0], ["Cd", "2a", 0, 0, 0], ["In", "2b", 0, 0, 0.5], ["In", "8f", 0.25, 0.25, 0.25]]}}, "notes_on_the_results": {"notes": ["The relaxed crystal is itself among the listed phases, one from Alexandria.", "No lower state came from starting with parallel or opposed spins."]}, "run_times": {"relaxation_and_ground_state": ["The learned potential PET-MAD, first guess at the structure, which DFT may not use (8 atoms): 10 s on 4 vCPUs (Intel Xeon).", "r²SCAN single point, 9 runs: from 11 s (8 atoms, 144 k-points, light settings) to 21 s (16 atoms, 72 k-points, spin-polarised, light settings) on 4 vCPUs (Intel Xeon), summing to 2.5 min.", "r²SCAN single point, 2 runs (16 atoms, 72 k-points, spin-polarised, light settings): 12 to 13 s each on 16 vCPUs (Intel Xeon).", "r²SCAN relaxation (8 atoms, 192 k-points, 4 steps): 20 s on 4 vCPUs (Intel Xeon).", "r²SCAN single point with band energies (8 atoms, 192 k-points, bands at 106 k-points): 32 s on 4 vCPUs (Intel Xeon).", "Together these used 21 vCPU-minutes."]}}